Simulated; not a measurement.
{"formula": "LaPd2GeSi", "space_group": "I4mm", "property": "relaxed structure and formation energy", "method": {"name": "r²SCAN", "program": "dft", "known_error": "On alloys and other crystals with few anions or none in our tests, it missed measured formation enthalpies by 0.05 eV per atom and volumes by 1.5% on average. Its competing phases and elements may have used one too. Put on one zero, their energies agreed within 0.13 meV per atom in nine of ten, but about one magnetic run in fifty ended in another state."}, "notes": ["A learned potential took the relaxation's first steps, and DFT finished it. No distortion of lower symmetry was looked for, except any that an order of spins or orbitals brings, so the crystal may be unstable against one.", "The hull is built from a list of measured and predicted phases of these elements, in the same method. Most of those were relaxed by a learned potential and then loosely by DFT, which in a few left the potential's cell as it was.", "In our tests the cohesive energies of 22 transition metals missed by 0.4 eV per atom on average, and a compound carries its elements' errors in proportion.", "The states at the Fermi level are averaged over about 0.1 eV.", "Our list of phases has no other structure of this formula, so none was compared."], "values": {"formation_energy_eV_per_atom": -0.924, "energy_above_hull_meV_per_atom": 0, "cohesive_energy_eV_per_atom": 5.06, "band_gap_eV": 0.0, "states_at_fermi_level_per_eV_per_atom": 0.5, "unenhanced_sommerfeld_coefficient_mJ_per_K2_per_mol_of_atoms": 1.18, "density_g_per_cm3": 7.97, "volume_Å3_per_atom": 18.87, "magnetic_order": "none", "dimensions_of_bonding": 3, "is_polar": true, "nearest_neighbours_Å": {"Ge–Si": 2.47, "Pd–Si": 2.47, "La–Pd": 3.28}, "neighbours": {"La": "8 Pd (4 at 3.28 and 4 at 3.35 Å), 4 Ge at 3.28 Å and 4 Si at 3.32 Å [1 more Si at 3.74 Å]", "Pd": "2 Si at 2.47 Å, 2 Ge at 2.57 Å, 4 Pd at 3.06 Å and 4 La (2 at 3.28 and 2 at 3.35 Å)", "Ge": "1 Si at 2.47 Å, 4 Pd at 2.57 Å and 4 La at 3.28 Å [1 more La at 3.85 Å]", "Si": "1 Ge at 2.47 Å, 4 Pd at 2.47 Å and 4 La at 3.32 Å [1 more La at 3.74 Å]"}, "lowest_mixture_of_other_formulas": [{"formula": "LaPd2Ge2", "space_group": "I4/mmm", "share_of_atoms": 0.5, "formation_energy_eV_per_atom": -0.886, "structure_is_from": "the Materials Project"}, {"formula": "LaPd2Si2", "space_group": "I4/mmm", "share_of_atoms": 0.5, "formation_energy_eV_per_atom": -0.958, "structure_is_from": "the Materials Project"}], "energy_above_that_mixture_meV_per_atom": -3}, "structure": {"cell": {"a": 4.333, "c": 10.048}, "sites": [["La", "2a", 0, 0, 0], ["Pd", "4b", 0, 0.5, 0.2455], ["Ge", "2a", 0, 0, 0.3827], ["Si", "2a", 0, 0, 0.628]], "relaxed_in": "r²SCAN", "before_relaxation": {"source": "a calculated one from the Open Quantum Materials Database", "space_group": "I4mm", "cell": {"a": 4.349, "c": 10.122}, "sites": [["La", "2a", 0, 0, 0], ["Pd", "4b", 0, 0.5, 0.2447], ["Ge", "2a", 0, 0, 0.3826], ["Si", "2a", 0, 0, 0.626]]}}, "notes_on_the_results": {"notes": ["The formation energy is relative to double hcp La, fcc Pd (ferromagnetic in r²SCAN, unlike the real metal; the moments lower that metal by about 10 meV per Pd atom), diamond Ge and diamond Si.", "The relaxed crystal is itself among the listed phases, one built by analogy with a form of CePd₂GeSi.", "No lower state came from starting with parallel spins."]}, "run_times": {"relaxation_and_ground_state": ["The learned potential PET-MAD, first guess at the structure, which DFT may not use (5 atoms): 14 s on 4 vCPUs (AMD EPYC).", "r²SCAN single point, 5 runs (5 atoms): from 9 s (400 k-points, light settings) to 15 s (972 k-points) on 4 vCPUs (AMD EPYC), summing to 61 s.", "r²SCAN relaxation, 2 runs (5 atoms): 21 s (400 k-points, 6 steps) and 22 s (972 k-points, 4 steps) on 4 vCPUs (AMD EPYC).", "r²SCAN single point with band energies (5 atoms, 512 k-points, bands at 199 k-points): 25 s on 4 vCPUs (AMD EPYC).", "Together these used 9.5 vCPU-minutes."]}}